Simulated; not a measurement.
{"formula": "Ti3TaN", "space_group": "C2/m", "property": "relaxed structure and formation energy", "method": {"name": "r²SCAN", "program": "dft", "known_error": "On compounds other than oxides and halides in our tests, it missed measured formation enthalpies by 0.06 eV per atom and volumes by 1.6% on average. Its competing phases and elements may have used any of our builds. Put on one zero, their energies agreed within 0.13 meV per atom in nine of ten, but about one magnetic run in fifty ended in another state."}, "notes": ["A learned potential took the relaxation's first steps, and DFT finished it. No distortion of lower symmetry was looked for, except any that an order of spins or orbitals brings, so the crystal may be unstable against one.", "The values with spin–orbit coupling rest on a further run, with no atom moved. All the others leave it out.", "The hull is built from a list of measured and predicted phases of these elements, in the same method. Most of those were relaxed by a learned potential and then loosely by DFT, which in a few left the potential's cell as it was.", "In our tests the cohesive energies of 22 transition metals missed by 0.4 eV per atom on average, and a compound carries its elements' errors in proportion.", "The states at the Fermi level are averaged over about 0.1 eV.", "A label such as Ti1 counts that element's sites, in the structure's order.", "The formation energy is relative to ω-Ti (lower in r²SCAN than its usual form), bcc Ta and N₂ molecules.", "Our list of phases has no other structure of this formula, so none was compared."], "values": {"formation_energy_eV_per_atom": -0.795, "energy_above_hull_meV_per_atom": 82, "cohesive_energy_eV_per_atom": 6.15, "band_gap_eV": 0.0, "states_at_fermi_level_per_eV_per_atom": 0.62, "unenhanced_sommerfeld_coefficient_mJ_per_K2_per_mol_of_atoms": 1.47, "density_g_per_cm3": 7.66, "volume_Å3_per_atom": 14.67, "magnetic_order": "none", "formation_energy_with_spin_orbit_eV_per_atom": -0.798, "band_gap_with_spin_orbit_eV": 0.0, "states_at_fermi_level_with_spin_orbit_per_eV_per_atom": 0.64, "dimensions_of_bonding": 3, "is_polar": false, "nearest_neighbours_Å": {"Ti–N": 2.05, "Ti–Ta": 2.8}, "neighbours": {"Ti1": "2 N at 2.05 and 2.06 Å (93° apart), 9 Ti at 2.82 to 3.12 Å and 3 Ta (1 at 2.91 and 2 at 2.95 Å)", "Ti2": "1 N at 2.09 Å, 5 Ta (2 at 2.80, 1 at 2.97 and 2 at 3.06 Å) and 7 Ti at 2.83 to 3.12 Å", "Ti3": "3 N at 2.07 Å, 11 Ti at 2.83 to 3.27 Å and 1 Ta at 3.15 Å", "Ta": "9 Ti at 2.80 to 3.15 Å and 3 Ta (2 at 2.87 and 1 at 3.05 Å) [cuboctahedron]", "N": "6 Ti at 2.05 to 2.09 Å [NTi₆ octahedron, angles 86 to 94°]"}, "lowest_mixture_of_other_formulas": [{"formula": "Ti2N", "space_group": "P4_2/mnm", "share_of_atoms": 0.6, "formation_energy_eV_per_atom": -1.458, "structure_is_from": "the Materials Project"}, {"formula": "Ta", "space_group": "P-42_1m", "share_of_atoms": 0.2, "formation_energy_eV_per_atom": -0.01, "lies_below_the_elements_reference": true, "structure_is_from": "the Materials Project"}, {"formula": "Ti", "share_of_atoms": 0.2}], "energy_above_that_mixture_meV_per_atom": 82}, "structure": {"cell": {"a": 9.691, "b": 4.137, "c": 8.114, "beta": 115.57}, "sites": [["Ti", "4i", 0.1108, 0, 0.1832], ["Ti", "4i", 0.1214, 0, 0.678], ["Ti", "4i", 0.3603, 0, 0.0619], ["Ta", "4i", 0.3634, 0, 0.5464], ["N", "4i", 0.1237, 0, 0.9366]], "relaxed_in": "r²SCAN", "before_relaxation": {"source": "a calculated one from the Alexandria database", "space_group": "C2/m", "cell": {"a": 9.706, "b": 4.161, "c": 8.14, "beta": 115.52}, "sites": [["Ti", "4i", 0.1111, 0, 0.1836], ["Ti", "4i", 0.1219, 0, 0.6779], ["Ti", "4i", 0.3603, 0, 0.0613], ["Ta", "4i", 0.3646, 0, 0.5484], ["N", "4i", 0.1235, 0, 0.9363]]}}, "notes_on_the_results": {"notes": ["Through its 2 N, Ti1 shares an edge with 1 Ti, and corners with 8 Ti (Ti–N–Ti 90 to 179°). Through its 1 N, Ti2 shares corners with 5 Ti (Ti–N–Ti 89 to 176°). Through its 3 N, Ti3 shares edges with 2 Ti, and corners with 11 Ti (Ti–N–Ti 89 to 179°). That count leaves out Ta.", "No lower state came from starting with parallel or opposed spins."]}, "run_times": {"relaxation_and_ground_state": ["The learned potential PET-MAD, first guess at the structure, which DFT may not use (10 atoms): 13 s on 4 vCPUs (AMD EPYC).", "r²SCAN single point, 2 runs (10 atoms): 12 s (240 k-points, light settings) and 15 s (72 k-points, spin-polarised) on 4 vCPUs (AMD EPYC).", "r²SCAN single point, 9 runs: from 8 s (10 atoms, 240 k-points, spin-polarised, light settings) to 20 s (20 atoms, 120 k-points, spin-polarised, light settings) on 16 vCPUs (AMD EPYC), summing to 1.9 min.", "r²SCAN relaxation (10 atoms, 288 k-points, 7 steps): 14 s on 16 vCPUs (AMD EPYC).", "r²SCAN single point with band energies (10 atoms, 300 k-points, bands at 432 k-points): 18 s on 16 vCPUs (AMD EPYC).", "r²SCAN single point with density of states (10 atoms, 144 k-points, 1,152-point k-mesh for the density of states): 10 s on 16 vCPUs (AMD EPYC).", "r²SCAN+SOC single point with density of states (10 atoms, 144 k-points, 1,152-point k-mesh for the density of states): 38 s on 16 vCPUs (AMD EPYC).", "Together these used 54 vCPU-minutes."]}}